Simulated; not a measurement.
{"formula": "NdRu2Ge2", "space_group": "I4/mmm", "property": "surface energy and work function", "of": {"face": "(1 0 1)", "termination": "half a plane of Nd, with Ru at 0.98 Å beneath it as cut"}, "method": {"name": "r²SCAN on a slab", "program": "our DFT code", "known_error": "In our r²SCAN tests, work functions were 0.2 eV too low on average and up to 0.7 (37 faces of 16 crystals), and five elements' mean surface energies within 21% of measurement; compounds' are untested."}, "notes": ["The surface stress is rough: in our test on one face of a metal, it went from 0.8 to 1.9 N/m with the mesh and the thickness.", "The cut leaves half of one plane on each side, and a face that ends in a whole plane can have very different values.", "The cut breaks 17.2 Nd–Ge (3.31 Å), 17.2 Nd–Ru (3.29 Å), 8.6 Ru–Ge (2.43 Å) and 8.6 Ru–Ru (3.02 Å) bonds per nm², for the two new faces together.", "The slab is bare and stoichiometric. A learned potential (PET-OMat) chose its cut and starting positions, from which r²SCAN relaxed it. A reconstruction may have been missed, and no other thickness was tried.", "The remaining notes are on the crystal's structure and ground state.", "Nd is calculated as trivalent, with its 4f electrons held in the core, so their moment and levels are left out. Its PAW file is pslibrary's, regenerated with an added f projector that was set by agreement with VASP."], "structure": {"cell": {"a": 4.275, "c": 10.003}, "sites": [["Nd", "2a", 0, 0, 0], ["Ru", "4d", 0, 0.5, 0.25], ["Ge", "4e", 0, 0, 0.366]], "relaxed_in": "r²SCAN", "starting_structure": "a calculated one from the Materials Project", "slab": {"atoms": 40, "thickness_A": 15.7, "surface_cell": {"a": 4.27, "b": 10.88, "gamma": 90.0}}}, "values": {"surface_energy_J_per_m2": 2.04, "work_function_eV": 3.57, "tensile_surface_stress_averaged_over_directions_N_per_m": 0.6, "outer_atoms_move_out_from_slab_middle_A": {"Nd": -0.36}}, "ground_state": {"method": "r²SCAN", "program": "our DFT code", "energy_above_hull_meV_per_atom": 0, "magnetic_order_without_4f_moments": "none"}, "notes_on_the_results": {"notes": ["Another cut of this face gives 1.94 J/m²."]}, "run_times": {"this_property": ["The learned potential PET-OMat, first guess at the structure, which DFT may not use (5 atoms): 10 s on 4 vCPUs (AMD EPYC).", "The learned potential PET-OMat, screening and relaxations of candidate slabs, 3 runs (at most 112 atoms): from 47 s (1 face) to 3.0 min (12 faces) on 16 vCPUs (AMD EPYC), summing to 4.7 min.", "Our DFT code, r²SCAN relaxation in a fixed cell, 5 runs (cell with vacuum): from 20 s (15 atoms, 81 k-points, 5 steps) to 71 s (40 atoms, 36 k-points, 5 steps) on 16 vCPUs (AMD EPYC), summing to 3.7 min.", "Our DFT code, r²SCAN single point, 4 runs: from 22 s (5 atoms, 13×13×13 k-mesh) to 97 s (5 atoms, 2,275 k-points) on 4 vCPUs (AMD EPYC), summing to 3.9 min.", "Our DFT code, r²SCAN single point, 6 runs: from 14 s (10 atoms, 1,105 k-points) to 1.9 min (30 atoms, 91 k-points, cell with vacuum) on 16 vCPUs (AMD EPYC), summing to 5.0 min.", "Together these used 3.8 vCPU-hours.", "These runs were for 5 cuts of its faces together."]}}